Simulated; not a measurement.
{"formula": "C14H26CdN2O12", "space_group": "P-1", "property": "Seebeck coefficient against doping and temperature", "of": {"carriers": "holes"}, "method": {"name": "Boltzmann equation at a constant relaxation time, on HSE06's bands with spin–orbit coupling, as our own script fitted them to its levels and r²SCAN's", "program": "The DFT code and BoltzTraP2 26.3.1", "known_error": "In our only tests with gaps over 1 eV in r²SCAN, on three oxides and TiCoSb, whose gaps reach 2.2 eV, it fell short of all 14 measured coefficients, typically by a third."}, "notes": ["BoltzTraP2 interpolated the bands from 190 k-points that symmetry leaves distinct, and misses further points near the edges by about 1 meV.", "Each mass is that of one parabolic band with as many holes and the same conductivity or Seebeck coefficient.", "The values without an axis are for grains of all orientations side by side. In so low a symmetry the axes are the conductivity's principal ones, which are found anew at each doping and temperature.", "While one sign of carrier conducts, the coefficient depends on how the relaxation time changes with energy, and not on its length. The second set of values has scattering in proportion to the density of states, which in doped crystals missed measurements by more, nearly always falling short, and sometimes had the wrong sign.", "The highest power factor is sought among the dopings of 10¹⁷ to 10²¹ per cm³ that give the coefficient the carriers' own sign, and leave the Fermi level within 0.5 eV of the gap.", "Doping only moves the Fermi level in the static crystal's bands, which is crude at 10²¹ per cm³. Phonon drag and polarons are left out, and whether the crystal can be so doped or so heated isn't calculated.", "The remaining notes are on the crystal's structure and ground state.", "The gap in r²SCAN+rVV10 is typically 20 to 30% too narrow, by our tests."], "structure": {"cell": {"a": 6.856, "b": 7.74, "c": 9.915, "alpha": 80.62, "beta": 88.59, "gamma": 70.16}, "sites": [["N", "2i", 0.0588, 0.7924, 0.2007], ["H", "2i", 0.0583, -0.0117, 0.6923], ["H", "2i", 0.1048, 0.1795, 0.4808], ["H", "2i", 0.126, 0.3444, 0.3107], ["H", "2i", 0.1621, 0.5574, 0.1089], ["H", "2i", 0.2603, 0.1033, 0.1694], ["H", "2i", 0.2459, 0.2107, 0.0185], ["H", "2i", 0.3312, 0.7671, 0.8591], ["H", "2i", 0.423, 0.8032, 0.9948], ["H", "2i", 0.3684, 0.3949, 0.8303], ["H", "2i", 0.4062, 0.9072, 0.4015], ["H", "2i", 0.4345, 0.1831, 0.8107], ["H", "2i", 0.4125, 0.3765, 0.602], ["H", "2i", 0.5109, 0.0476, 0.3361], ["Cd", "1a", 0, 0, 0], ["C", "2i", 0.011, 0.5611, 0.4371], ["C", "2i", 0.0151, 0.1378, 0.6863], ["C", "2i", 0.0416, 0.2469, 0.5674], ["C", "2i", 0.0852, 0.4902, 0.3177], ["C", "2i", 0.1068, 0.6094, 0.2031], ["C", "2i", 0.3923, 0.6554, 0.637], ["C", "2i", 0.4499, 0.4988, 0.5582], ["O", "2i", 0.1625, 0.1786, 0.0942], ["O", "2i", 0.3201, 0.8616, 0.9187], ["O", "2i", 0.3451, 0.6171, 0.76], ["O", "2i", 0.3956, 0.8125, 0.5808], ["O", "2i", 0.3886, 0.2671, 0.8782], ["O", "2i", 0.4326, 0.9704, 0.3123]], "relaxed_in": "r²SCAN+rVV10", "starting_structure": "a measured one from the Crystallography Open Database"}, "values": {"net_doping_per_cm3": [1e+18, 1e+19, 1e+20, 1e+21], "seebeck_coefficient_microvolt_per_K": {"300 K": [668, 470, 273, 80], "600 K": [732, 533, 335, 138], "900 K": [770, 572, 373, 175]}, "seebeck_coefficient_with_scattering_by_density_of_states_microvolt_per_K": {"300 K": [608, 410, 216, 44], "600 K": [694, 496, 298, 104], "900 K": [740, 542, 344, 146]}, "seebeck_coefficient_by_axis_microvolt_per_K": {"best conducting": {"300 K": [660, 462, 266, 76], "600 K": [726, 528, 329, 131], "900 K": [765, 566, 368, 170]}, "second": {"300 K": [675, 476, 279, 82], "600 K": [738, 540, 341, 145], "900 K": [774, 576, 378, 179]}, "third": {"300 K": [681, 483, 284, 86], "600 K": [735, 537, 338, 140], "900 K": [776, 578, 380, 182]}}, "conductivity_over_relaxation_time_1e18_per_ohm_m_s": {"300 K": [0.0085, 0.085, 0.81, 5.4], "600 K": [0.0042, 0.042, 0.41, 3.2], "900 K": [0.0025, 0.025, 0.25, 2.1]}, "conductivity_over_relaxation_time_by_axis_1e18_per_ohm_m_s": {"best conducting": {"300 K": [0.013, 0.13, 1.3, 8.1], "600 K": [0.0062, 0.062, 0.6, 4.6], "900 K": [0.0036, 0.036, 0.36, 3.0]}, "second": {"300 K": [0.009, 0.09, 0.87, 6.0], "600 K": [0.0047, 0.047, 0.46, 3.7], "900 K": [0.0029, 0.029, 0.28, 2.4]}, "third": {"300 K": [0.0032, 0.032, 0.31, 2.2], "600 K": [0.0017, 0.017, 0.16, 1.3], "900 K": [0.001, 0.01, 0.1, 0.85]}}, "fermi_level_below_the_valence_band_top_eV": {"300 K": [-0.15, -0.09, -0.03, 0.05], "600 K": [-0.36, -0.24, -0.12, 0.01], "900 K": [-0.59, -0.41, -0.23, -0.05]}, "conductivity_mass_in_electron_masses": {"300 K": [3.3, 3.3, 3.5, 5.2], "600 K": [6.8, 6.8, 6.9, 8.9], "900 K": [11, 11, 11, 13]}, "seebeck_mass_in_electron_masses": {"300 K": [3.9, 3.9, 3.8, 2.8], "600 K": [3.2, 3.2, 3.1, 2.7], "900 K": [2.8, 2.8, 2.8, 2.6]}, "highest_power_factor_over_relaxation_time_1e10_W_per_m_K2_s": {"300 K": 7.2, "600 K": 7.0, "900 K": 6.5}, "doping_at_that_power_factor_per_cm3": {"300 K": 3e+20, "600 K": 5e+20, "900 K": 8e+20}, "seebeck_coefficient_at_that_power_factor_microvolt_per_K": {"300 K": 192, "600 K": 196, "900 K": 198}, "gap_of_these_bands_eV": 4.17}, "ground_state": {"method": "r²SCAN+rVV10", "program": "dft", "energy_above_hull_meV_per_atom": 116, "magnetic_order": "none"}, "notes_on_the_results": {"notes": ["The bands are r²SCAN's, corrected by a fit to HSE06's own levels at 60 k-points. Near the edges the fit misses a point that is left out of it by about 27 meV, on average.", "The bands have a gap of 4.17 eV, against a gap of 3.15 eV in r²SCAN with spin–orbit coupling.", "Within 0.3 eV of their top, the valence bands have maxima at a point near k = (0.45, 0.05, 0.17) (2 valleys), at a point near k = (0.57, 0.28, 0.19) (2 valleys, 0.12 eV lower), at Γ (one valley, 0.21 eV lower), at the zone-boundary point k = (0.5, 0, −0.5) (one valley, 0.23 eV lower) and further off at other points. Here k is in the reciprocal axes of the conventional cell. Near the valence band's top the fit misses one of HSE06's own levels by 79 meV, so a valley there may be only the fit's, and the holes' masses and coefficients may be well off. Valleys with a barrier of under 15 meV between them count as one.", "The remaining notes are on the crystal's structure and ground state.", "Its volume ends 8% smaller than in the measured structure from which it began. The calculation leaves out thermal and zero-point expansion."]}, "run_times": {"this_property": ["r²SCAN single point, 2 runs (55 atoms): 9 s (24 k-points) and 29 s (90 k-points) on 16 vCPUs (AMD EPYC).", "r²SCAN single point with band energies, 2 runs (55 atoms, 24 k-points): 20 s (bands at 67 k-points) and 24 s (bands at 107 k-points) on 16 vCPUs (AMD EPYC).", "r²SCAN+SOC single point with band energies, 6 runs (55 atoms, 24 k-points): from 39 s (bands at 6 k-points) to 1.9 min (bands at 63 k-points) on 16 vCPUs (Intel Xeon), summing to 8.2 min.", "Gaussian-process model of a hybrid's correction to the bands, 5 runs: 1 to 3 s each on 4 vCPUs (AMD EPYC), summing to 10 s.", "HSE06+SOC single point with band energies, 5 runs (55 atoms, 8 k-points, light settings): from 2.8 min (bands at 9 k-points) to 4.9 min (bands at 12 k-points) on 32 vCPUs (Intel Xeon), summing to 20 min.", "BoltzTraP2, band interpolation and Boltzmann transport (55 atoms, 16 bands, 190 irreducible k-points): 4 s on 4 vCPUs (AMD EPYC).", "BoltzTraP2, band interpolation and search for valleys (55 atoms, 16 bands, 190 irreducible k-points): 3 s on 4 vCPUs (AMD EPYC).", "Together these used 13 vCPU-hours."]}}